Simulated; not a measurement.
{"formula": "AgRhO2", "space_group": "P6_3/mmc", "property": "Bader charges", "method": {"name": "r²SCAN, with Bader's analysis of the density", "program": "our DFT code", "known_error": "In our tests on over 100 crystals, our DFT code's and VASP's mean charges of an element differed by 0.01 e in the median, and by about 0.3 e at most, in perchlorates, where our DFT code's match a calculation with all the electrons."}, "notes": ["A Bader charge is not an oxidation state: in a salt it's usually smaller, and in an alloy it also counts how the atoms share the space.", "Our own script averages the atoms' charges, and gives any maximum of the density on a bond between two like atoms of a non-metal or metalloid to those atoms.", "The remaining notes are on the crystal's structure and ground state.", "r²SCAN puts Cu's and Ag's filled d levels too high, so such a compound's gap is typically 0.8 to 1.5 eV too narrow, and can close."], "values": {"mean_charges_e": {"Ag": 0.51, "Rh": 1.38, "O": -0.94}, "mean_basin_volumes_Å3": {"Ag": 18.9, "Rh": 11.8, "O": 10.1}}, "structure": {"cell": {"a": 3.075, "c": 12.457}, "sites": [["Ag", "2c", "1/3", "2/3", 0.25], ["Rh", "2a", 0, 0, 0], ["O", "4f", "1/3", "2/3", 0.0811]], "relaxed_in": "r²SCAN", "starting_structure": "a calculated one from the Alexandria database"}, "ground_state": {"method": "r²SCAN", "program": "our DFT code", "energy_above_hull_meV_per_atom": 0, "magnetic_order": "none"}, "run_times": {"this_property": ["Our DFT code, r²SCAN single point with Bader charges (8 atoms, 432 k-points): 6 s on 4 vCPUs (AMD EPYC)."]}}